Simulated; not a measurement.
{"formula": "CdZn7Se8", "space_group": "F-43m", "property": "phonon-limited carrier mobility", "of": {"carriers": "holes"}, "method": {"name": "Iterated Boltzmann equation with all phonons and electron–phonon matrix elements in PBEsol at the structure given, dipoles and quadrupoles included, on bands that our own script fitted to HSE06's, with spin–orbit coupling in the bands but not in the permittivities", "program": "ABINIT 10.8.3, and our DFT code for HSE06's bands", "known_error": "It leaves out defects, dopants and two-phonon scattering, and in our tests on ten mobilities it gave 0.7 to 3.2 times the measured value, and typically 1.7 times."}, "notes": ["The mobility is the ordered model's. Order can split the bands' edges, and scattering by disorder is left out, so the disordered alloy's may be several times lower.", "The permittivities are PBEsol's, with its gap widened by 1.20 eV, as much as HSE06 widens it between PBEsol's edges. 1/ε∞ − 1/ε₀, together with the polar phonons' energy, sets how strongly those of long wavelength scatter. The polar phonons that scatter most may lie below the highest. At shorter wavelengths the scattering keeps more of PBEsol's own screening.", "The remaining notes are on the crystal's structure and ground state.", "The gap in r²SCAN is typically 20 to 30% too narrow, by our tests."], "values": {"drift_mobility_300K_cm2_per_V_s": 69, "weighted_mobility_300K_cm2_per_V_s": 78, "diffusion_coefficient_300K_cm2_per_s": 1.8, "momentum_relaxation_time_300K_fs": 28, "acoustic_branches_share_of_resistance_to_nearest_5_percent": 5, "conductivity_mass_300K_in_electron_masses": 0.71, "density_of_states_mass_of_all_valleys_300K_in_electron_masses": 1.1, "effective_density_of_states_300K_1e19_per_cm3": 2.9, "modelled_seebeck_coefficient_at_1e18_per_cm3_300K_microvolt_per_K": 460, "modelled_highest_power_factor_300K_microwatt_per_cm_K2": 9.5, "electronic_permittivity": 6.2, "static_permittivity": 9.5, "highest_phonon_energy_meV": 30}, "structure": {"cell": {"a": 11.452}, "sites": [["Cd", "4a", 0, 0, 0], ["Zn", "4b", 0.5, 0.5, 0.5], ["Zn", "24g", 0.0007, 0.25, 0.25], ["Se", "16e", 0.3749, 0.3749, 0.3749], ["Se", "16e", 0.8692, 0.8692, 0.8692]], "relaxed_in": "r²SCAN", "starting_structure": "an ordered model of a disordered alloy, made by putting other elements into a structure from the Materials Project or the Crystallography Open Database and relaxing it with the learned potential PET-OMat"}, "ground_state": {"method": "r²SCAN", "program": "our DFT code", "energy_above_hull_meV_per_atom": 12, "magnetic_order": "none"}, "notes_on_the_results": {"notes": ["The holes lie in one valley at Γ. The band nearest the gap holds 94% of the holes, and the next bands hold the rest.", "The Seebeck coefficient and the power factor are from a model with these carriers alone, in which the conductivity is a power of the energy, fitted to the Boltzmann equation's solution. The power factor is the highest within the doping that the model covers, at about 4 × 10¹⁹ per cm³. The model leaves out scattering by dopants, screening by their carriers, and phonon drag. In our tests on 19 samples of seven crystals, within the doping that it covers, the model gave 0.3 to 1.4 times the measured Seebeck coefficients, and typically 0.8 times. It gave 1.2 to 6 times four measured power factors. With a third as many wavevectors the power factor is 17% higher. On that mesh the mobility changes the other way, so the difference comes from the model's fitted exponent or the density-of-states mass.", "With PBEsol's own bands (conductivity mass 0.8 mₑ) and electronic permittivity (7.6), the mobility would be about 1.2 times as high. With a third as many wavevectors for the carriers, the mobility is 7% lower."]}, "run_times": {"this_property": ["ABINIT, PBEsol search for band valleys with its ground state (16 atoms, bands with spin–orbit coupling): 3.1 h on 32 vCPUs (AMD EPYC).", "ABINIT, PBEsol DFPT electron–phonon coupling with its ground state and iterative Boltzmann mobilities (16 atoms, 2×2×2 q-mesh, k-meshes up to 28×28×28 near the band edge, bands with spin–orbit coupling): 16 h on 60 vCPUs (Intel Xeon)."]}}